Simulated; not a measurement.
{"formula": "RhTeCl", "space_group": "C2/m", "property": "effective masses", "method": {"name": "r²SCAN+rVV10 without spin–orbit coupling or phonons, as the bare bands' conductivity masses, averaged over each edge's carriers at 300 K", "program": "The DFT code and BoltzTraP2 26.3.1", "known_error": "We have no test on the edges of a gap that may lie between d levels, whose masses depend strongly on the functional."}, "notes": ["The layers lie in the bc plane.", "A carrier's mass is the harmonic mean over directions.", "The distance to the next band is the least at one k-point, among the states within 0.1 eV of the edge.", "Spin–orbit coupling on its heavy atoms can change the masses markedly.", "Coordinates of k are in the reciprocal axes of the conventional cell."], "caution": "Some of these results are doubtful; see the notes after them.", "structure": {"cell": {"a": 13.031, "b": 3.665, "c": 6.661, "beta": 118.63}, "sites": [["Rh", "4i", 0.2485, 0, 0.2532], ["Te", "4i", 0.3664, 0, 0.0348], ["Cl", "4i", 0.1316, 0, 0.464]], "relaxed_in": "r²SCAN+rVV10", "starting_structure": "a calculated one from the Materials Project"}, "values": {"electron_mass_mₑ": 0.54, "electron_masses_by_direction_mₑ": {"along b": 0.45, "at 6° from the normal to the ab plane": 0.46, "at 6° from a": 0.82}, "electron_mass_within_layers_mₑ": 0.47, "electron_density_of_states_mass_mₑ": 1.9, "effective_density_of_conduction_states_at_300_K_per_cm3": 6.4e+19, "conduction_bottom_at": "near k = (0.35, 0.27, 0.33)", "distance_to_the_next_conduction_band_eV": 0.36, "hole_mass_mₑ": 1.5, "hole_masses_by_direction_mₑ": {"at 12° from a": 0.68, "along b": 2.9, "at 12° from the normal to the ab plane": 4.0}, "hole_mass_within_layers_mₑ": 1.8, "hole_density_of_states_mass_mₑ": 2.8, "effective_density_of_valence_states_at_300_K_per_cm3": 1.2e+20, "valence_top_at": "near k = (1.02, 0, −0.41)", "distance_to_the_next_valence_band_eV": 0.47}, "ground_state": {"method": "r²SCAN+rVV10", "program": "dft", "energy_above_hull_meV_per_atom": 0, "magnetic_order": "none"}, "notes_on_the_results": {"notes": ["The gap of these bands, 0.90 eV, is well under HSE06's with spin–orbit coupling, 1.63, but HSE06 can overstate the gaps of such compounds, so either may be the nearer.", "The remaining notes are on the crystal's structure and ground state.", "In our tests on compounds of Rh, Ir, Pd, Pt or Au with oxygen or a halogen, so narrow a gap in r²SCAN+rVV10 was typically 45 to 65% narrower than HSE06's, which may itself be too wide."]}, "run_times": {"this_property": ["r²SCAN+rVV10 single point with band energies, 2 runs (6 atoms, 200 k-points): 9 s (bands at 2 k-points) and 16 s (bands at 112 k-points) on 4 vCPUs (AMD EPYC).", "r²SCAN+rVV10 single point with band energies, 4 runs (6 atoms, 200 k-points): from 6 s (bands at 274 k-points) to 10 s (bands at 320 k-points) on 16 vCPUs (AMD EPYC), summing to 29 s.", "BoltzTraP2, band interpolation and Boltzmann transport (6 atoms, 3 bands, 596 irreducible k-points): 7 s on 4 vCPUs (AMD EPYC).", "Together these used 9.9 vCPU-minutes."]}}